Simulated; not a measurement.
{"formula": "NiSb3(PO4)6", "space_group": "R3", "property": "band gap", "method": {"name": "HSE06, without phonons or spin–orbit coupling, but for the values that name the coupling", "program": "dft", "known_error": "In our tests on 44 magnetic insulators of 3d metals, HSE06 missed the measured gap, mostly an edge of absorption, by 0.7 eV on average, and was usually too wide."}, "notes": ["The least direct gap is taken within one spin.", "HSE06's band edges were sought on its k-mesh, at points where the ground state's bands lie at or near their edges, and where its own levels pointed to a narrower gap. So a place that symmetry doesn't fix is usually taken from those bands, and is only rough.", "That is with the moments along c, and is only an estimate, since a magnet's band edges may be other states in the two methods.", "Coordinates of k are in the reciprocal axes of the conventional cell.", "The remaining notes are on the crystal's structure and ground state.", "r²SCAN+U can choose the wrong magnetic order, or give one to a crystal that really has none."], "caution": "The crystal's structure or ground state is in some doubt; see the notes after the results.", "values": {"band_gap_eV": 2.49, "gap_type": "indirect, but nearly direct", "valence_top_at": "near k = (0, 0, 0.53)", "conduction_bottom_at": "zone-boundary point k = (0, 0, 1.5)", "least_direct_gap_eV": 2.5, "least_direct_gap_at": "near k = (0, 0, 0.53)", "band_gap_with_spin_orbit_eV": 2.48, "sizes_of_the_largest_moments_within_atomic_spheres_μB": {"Ni": 2.26}}, "structure": {"cell": {"a": 8.273, "c": 22.215}, "sites": [["Ni", "3a", 0, 0, 0.0037], ["Sb", "3a", 0, 0, 0.2138], ["Sb", "3a", 0, 0, 0.499], ["Sb", "3a", 0, 0, 0.708], ["P", "9b", 0.004, 0.2848, 0.104], ["P", "9b", 0.0025, 0.7127, 0.6079], ["O", "9b", 0.0835, 0.2213, 0.7583], ["O", "9b", 0, 0.8028, 0.5472], ["O", "9b", 0.0855, 0.2201, 0.0561], ["O", "9b", -0.0302, 0.8011, 0.268], ["O", "9b", 0.1429, 0.4613, 0.8325], ["O", "9b", 0.1976, 0.7532, 0.3236], ["O", "9b", 0.1968, 0.7566, 0.6222], ["O", "9b", 0.1306, 0.4974, 0.113]], "relaxed_in": "r²SCAN+U (U = 2.4 eV on Ni)", "starting_structure": "a calculated one from the Materials Project"}, "ground_state": {"method": "r²SCAN+U", "program": "dft", "energy_above_hull_meV_per_atom": 13, "band_gap_eV": 1.05, "band_gap_with_spin_orbit_eV": 1.04, "magnetic_order": "ferromagnetic", "kind_of_order_is_decided_in_this_method": false}, "notes_on_the_results": {"notes": ["At their nearest, the two edges' k-points lie 0.27 Å⁻¹ apart.", "Both edges belong to the minority spin.", "The gap with spin–orbit coupling is HSE06's, less the 0.01 eV that the coupling takes from the gap in r²SCAN+U on this structure.", "The remaining notes are on the crystal's structure and ground state.", "The crystal's relaxation moved far from the starting structure.", "The magnetic order is undecided, since the lowest states are too close to rank with confidence. The spins lie 8.3 Å or more apart and hardly couple, so they would be paramagnetic at all but the lowest temperatures."]}, "run_times": {"this_property": ["HSE06 single point with band energies (34 atoms, 16 k-points, bands at 4 k-points, spin-polarised): 1.9 min on 16 vCPUs (AMD EPYC)."]}}